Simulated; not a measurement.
{"material": "amorphous Sc₀.₆Al₀.₄O₁.₅ on AlGaAs₂", "family": "amorphous insulators on silicon, germanium and other cubic channels", "design": {"channel": "AlGaAs2", "host": "Sc", "guest": "Al", "share": 0.4, "nitrogen": 0}, "what": "one periodic stack of amorphous Sc₀.₆Al₀.₄O₁.₅ and AlGaAs₂(001), with two interfaces", "formula": "Al47Ga24Sc35As40O99", "method": "A stack is periodic, with two abrupt interfaces on AlGaAs₂(001), and has no native oxide, interlayer, hydrogen or fixed charge. Both of the channel's faces end in Al and Ga. The insulator has just enough extra anions to take the electrons of the faces' cut bonds. The channel is an unstrained, ordered cell of eight atoms, and not a random alloy. The insulator was melted and quenched between the faces by the learned potential PET-MAD, with every mass set to 25 u, under restraints that keep the channel whole, its back bonds free of anions, the anions apart and the film unpolarised. Then r²SCAN relaxed it for up to about eight steps at one k-point, with the channel's inner planes held, and lined up the two sides by the potentials at their atoms. The insulator's edges are medians over 6 cells of the glass alone, which PET-MAD quenched and r²SCAN relaxed. They are from PBE0 with 1/ε∞ of exact exchange, in one snapshot of PET-MAD's zero-point and 300 K vibrations. The channel's edges are HSE06's at r²SCAN's lattice, with the valence edge raised as spin–orbit coupling raises r²SCAN's. The code is our DFT code, but for the channel's lattice and spin–orbit shift and the glass's ε∞, which are VASP's.", "check_against_measurements": {"summary": "This method failed its check, against internal photoemission from one group on 12 channels and photoemission from seven groups on silicon. Between channels, a change in the insulator's conduction edge over the channel's valence edge was 0.68 eV off (root mean square), where 0.5 was allowed and predicting no change gives 0.70. A change of insulator was 0.69 eV off for electrons, against 0.64, and 0.87 for holes, against 0.92. Without silica, both were about twice as far off as predicting no change. Against internal photoemission, the conduction edges of insulators other than silica lay 0.5 eV too low on silicon, on average, and 0.5 eV too high on germanium. Barriers for holes were 0.7 eV too high on average, and Al₂O₃'s and HfO₂'s on silicon 0.9 to 2.3 eV too high. Nine of the alloy channels weren't compared, SiGe among them. The channel's gap, which the barrier for electrons subtracts, is unchecked, as are the density, the permittivity and the bonds.", "properties": {}}, "caveats": ["The potential feels no long-range field, and it sets where the ions near the interface end up, and so the interface's dipole. Melting eight pairs again in r²SCAN moved their mean barriers by up to 0.7 eV, and the standard errors leave that out.", "A stack has a gap if r²SCAN gives it over 0.3 eV at its one k-point. The others are averaged in, and the mean is unsound if they are the majority.", "By our own rule, a cell is partly crystallised if its cations' strongest Bragg peak is over half a perfect crystal's. Glassy ones have 0.15 to 0.4 of it, and some lie between.", "The hybrid's gaps of these glasses can miss those of real films by about 2 eV either way. Silica's is 9.9 eV against a measured 8.9 (Afanas'ev and Stesmans, 2000)."], "this_stack": {"electron_barrier_ev": 1.724, "hole_barrier_ev": 2.992, "r2scan_gap_at_one_k_point_ev": 1.818}, "mean_of_all_stacks": {"electron_barrier_ev": 1.569, "hole_barrier_ev": 3.147, "percent_with_a_gap": 100.0}, "partly_crystallised": false, "strongest_bragg_peak_of_the_cations": 0.2, "mean_atom_of_the_channel_faces": {"bonds_to_insulator_anions": 2.188, "bonds_to_insulator_cations": 0.375, "bonds_along_the_face": 0.0, "share_with_under_four_bonds": 0.125}, "largest_force_left_ev_angstrom": 0.252, "quench_ps": 13.8, "structure_from_learned_potential": {"lattice_angstrom": [[11.347, 0.0, 0.0], [0.0, 11.347, 0.0], [0.0, 0.0, 31.177]], "sites_fractional": [["Al", 0.9295, 0.9967, 0.4856], ["Ga", 0.2691, 0.2584, 0.4492], ["Al", 0.9673, 0.471, 0.461], ["Ga", 0.2492, 0.747, 0.4435], ["Al", 0.5391, 0.0415, 0.4711], ["Ga", 0.7554, 0.2534, 0.4459], ["Al", 0.4729, 0.4902, 0.4587], ["Ga", 0.7695, 0.7729, 0.4467], ["As", 0.1211, 0.3774, 0.4127], ["As", 0.3922, 0.1174, 0.4115], ["As", 0.1188, 0.889, 0.4123], ["As", 0.3796, 0.6191, 0.4065], ["As", 0.6181, 0.385, 0.4105], ["As", 0.8873, 0.1128, 0.414], ["As", 0.6245, 0.8924, 0.4101], ["As", 0.8812, 0.6187, 0.4112], ["Al", 0.0014, 0.2457, 0.3663], ["Ga", 0.2534, 0.9986, 0.3647], ["Al", 0.004, 0.7528, 0.3657], ["Ga", 0.2452, 0.4965, 0.3632], ["Al", 0.5022, 0.2512, 0.3645], ["Ga", 0.7556, 0.0027, 0.3644], ["Al", 0.5077, 0.758, 0.3642], ["Ga", 0.7503, 0.5014, 0.3645], ["As", 0.1246, 0.125, 0.3185], ["As", 0.3754, 0.375, 0.3185], ["As", 0.1246, 0.625, 0.3185], ["As", 0.3754, 0.875, 0.3185], ["As", 0.6246, 0.125, 0.3185], ["As", 0.8754, 0.375, 0.3185], ["As", 0.6246, 0.625, 0.3185], ["As", 0.8754, 0.875, 0.3185], ["Al", 0.0, 0.0, 0.273], ["Ga", 0.25, 0.25, 0.273], ["Al", 0.0, 0.5, 0.273], ["Ga", 0.25, 0.75, 0.273], ["Al", 0.5, 0.0, 0.273], ["Ga", 0.75, 0.25, 0.273], ["Al", 0.5, 0.5, 0.273], ["Ga", 0.75, 0.75, 0.273], ["As", 0.1246, 0.375, 0.2275], ["As", 0.3754, 0.125, 0.2275], ["As", 0.1246, 0.875, 0.2275], ["As", 0.3754, 0.625, 0.2275], ["As", 0.6246, 0.375, 0.2275], ["As", 0.8754, 0.125, 0.2275], ["As", 0.6246, 0.875, 0.2275], ["As", 0.8754, 0.625, 0.2275], ["Al", 0.0, 0.25, 0.182], ["Ga", 0.25, 0.0, 0.182], ["Al", 0.0, 0.75, 0.182], ["Ga", 0.25, 0.5, 0.182], ["Al", 0.5, 0.25, 0.182], ["Ga", 0.75, 0.0, 0.182], ["Al", 0.5, 0.75, 0.182], ["Ga", 0.75, 0.5, 0.182], ["As", 0.1246, 0.125, 0.1365], ["As", 0.3754, 0.375, 0.1365], ["As", 0.1246, 0.625, 0.1365], ["As", 0.3754, 0.875, 0.1365], ["As", 0.6246, 0.125, 0.1365], ["As", 0.8754, 0.375, 0.1365], ["As", 0.6246, 0.625, 0.1365], ["As", 0.8754, 0.875, 0.1365], ["Al", 0.9966, 0.0012, 0.0914], ["Ga", 0.2461, 0.2543, 0.0886], ["Al", 0.9973, 0.4994, 0.0879], ["Ga", 0.2524, 0.7473, 0.0907], ["Al", 0.5014, 0.0009, 0.0896], ["Ga", 0.7541, 0.2463, 0.0908], ["Al", 0.5028, 0.4951, 0.0915], ["Ga", 0.7495, 0.7536, 0.0916], ["As", 0.1152, 0.3631, 0.0358], ["As", 0.3855, 0.1369, 0.0425], ["As", 0.1151, 0.8641, 0.0458], ["As", 0.3787, 0.6169, 0.0469], ["As", 0.6254, 0.3735, 0.0425], ["As", 0.8933, 0.1406, 0.0462], ["As", 0.6227, 0.8751, 0.0426], ["As", 0.8924, 0.6521, 0.0479], ["Al", 0.0803, 0.2239, 0.9682], ["Ga", 0.2219, 0.0243, 0.0163], ["Al", 0.001, 0.8036, 0.9767], ["Ga", 0.2607, 0.4861, 0.9994], ["Al", 0.4703, 0.2905, 0.9905], ["Ga", 0.7726, 0.0038, 0.0087], ["Al", 0.5236, 0.7129, 0.0001], ["Ga", 0.7492, 0.5345, 0.0129], ["O", 0.8195, 0.264, 0.8204], ["O", 0.8363, 0.2942, 0.7368], ["Al", 0.9056, 0.3556, 0.5297], ["O", 0.5461, 0.9856, 0.915], ["O", 0.6245, 0.4279, 0.8244], ["Sc", 0.7713, 0.2933, 0.9592], ["Sc", 0.9087, 0.9278, 0.609], ["Al", 0.622, 0.9895, 0.6226], ["O", 0.4837, 0.538, 0.8859], ["O", 0.729, 0.1022, 0.9592], ["Sc", 0.9652, 0.3346, 0.7885], ["Sc", 0.3799, 0.3431, 0.7705], ["Al", 0.2093, 0.7489, 0.8304], ["Al", 0.984, 0.688, 0.5956], ["Al", 0.7927, 0.5225, 0.6073], ["O", 0.1268, 0.6466, 0.5727], ["O", 0.4132, 0.0011, 0.7817], ["Sc", 0.5068, 0.8268, 0.7912], ["O", 0.1349, 0.2926, 0.9204], ["O", 0.2593, 0.7803, 0.4997], ["Al", 0.0438, 0.9511, 0.7261], ["O", 0.0084, 0.7898, 0.6394], ["Sc", 0.543, 0.3581, 0.884], ["O", 0.3698, 0.3916, 0.9739], ["Sc", 0.2486, 0.7207, 0.9307], ["O", 0.2978, 0.1981, 0.7918], ["Sc", 0.9063, 0.234, 0.6016], ["Al", 0.7107, 0.554, 0.702], ["O", 0.8151, 0.9364, 0.664], ["O", 0.1727, 0.5718, 0.9576], ["Al", 0.3553, 0.5231, 0.8541], ["O", 0.011, 0.085, 0.8891], ["O", 0.2534, 0.6376, 0.8682], ["O", 0.2486, 0.1678, 0.4996], ["Sc", 0.3303, 0.6351, 0.744], ["O", 0.9596, 0.5342, 0.6097], ["Sc", 0.1015, 0.4682, 0.5799], ["Sc", 0.8965, 0.38, 0.6881], ["Sc", 0.7731, 0.7133, 0.9316], ["O", 0.0738, 0.7268, 0.7999], ["O", 0.94, 0.6781, 0.9476], ["Sc", 0.8699, 0.0244, 0.9211], ["O", 0.5119, 0.3725, 0.5612], ["Sc", 0.1693, 0.9882, 0.9022], ["O", 0.4794, 0.7882, 0.5618], ["O", 0.7957, 0.863, 0.8999], ["Sc", 0.1637, 0.1612, 0.5626], ["Sc", 0.8016, 0.4418, 0.8555], ["Al", 0.343, 0.1827, 0.6638], ["O", 0.0345, 0.4262, 0.7335], ["Sc", 0.3711, 0.9215, 0.6478], ["O", 0.6481, 0.576, 0.5829], ["Al", 0.7296, 0.1248, 0.5345], ["O", 0.9133, 0.4929, 0.8036], ["Sc", 0.0977, 0.136, 0.664], ["O", 0.734, 0.0697, 0.8797], ["O", 0.0598, 0.0274, 0.5129], ["O", 0.1246, 0.9746, 0.7732], ["O", 0.3875, 0.5679, 0.5784], ["O", 0.2854, 0.9685, 0.5507], ["O", 0.4192, 0.7622, 0.9621], ["O", 0.5206, 0.2467, 0.7563], ["Al", 0.4416, 0.9593, 0.5495], ["O", 0.1595, 0.626, 0.7146], ["O", 0.6258, 0.0926, 0.6699], ["O", 0.8878, 0.8479, 0.4769], ["O", 0.1694, 0.9574, 0.6904], ["O", 0.4952, 0.8995, 0.4937], ["O", 0.3877, 0.3676, 0.4749], ["O", 0.6539, 0.6459, 0.9792], ["Sc", 0.6863, 0.3077, 0.774], ["Al", 0.5286, 0.7713, 0.7014], ["O", 0.2431, 0.1297, 0.6239], ["Sc", 0.1763, 0.4182, 0.6941], ["Sc", 0.9956, 0.5086, 0.9441], ["O", 0.9454, 0.4135, 0.8934], ["O", 0.3925, 0.0599, 0.6947], ["Al", 0.5405, 0.7555, 0.5109], ["O", 0.9004, 0.95, 0.8059], ["Al", 0.0375, 0.8855, 0.8097], ["O", 0.8887, 0.9134, 0.9755], ["O", 0.5807, 0.7767, 0.8971], ["O", 0.0799, 0.2806, 0.8394], ["O", 0.3624, 0.775, 0.6963], ["O", 0.2117, 0.4548, 0.6329], ["O", 0.2793, 0.3068, 0.5661], ["Sc", 0.8584, 0.7629, 0.6814], ["O", 0.002, 0.0802, 0.6086], ["O", 0.4809, 0.0976, 0.5215], ["O", 0.5337, 0.1894, 0.8644], ["O", 0.7429, 0.4585, 0.6581], ["O", 0.1511, 0.0859, 0.9686], ["O", 0.8011, 0.2352, 0.655], ["O", 0.623, 0.9347, 0.8253], ["Al", 0.7999, 0.8416, 0.5324], ["O", 0.8147, 0.3917, 0.5759], ["O", 0.9251, 0.8005, 0.5616], ["O", 0.515, 0.5916, 0.5011], ["O", 0.7121, 0.3399, 0.9024], ["Al", 0.9982, 0.2576, 0.8897], ["O", 0.3303, 0.3703, 0.8602], ["O", 0.8103, 0.9956, 0.5249], ["O", 0.8586, 0.5999, 0.7144], ["O", 0.6463, 0.4766, 0.7444], ["O", 0.9751, 0.0805, 0.7094], ["Sc", 0.1668, 0.7744, 0.6762], ["O", 0.1371, 0.8768, 0.8528], ["Sc", 0.409, 0.259, 0.5269], ["O", 0.6639, 0.1461, 0.4818], ["O", 0.2695, 0.1229, 0.8758], ["O", 0.8541, 0.3659, 0.4735], ["Al", 0.5958, 0.6374, 0.8718], ["O", 0.3283, 0.755, 0.7946], ["O", 0.739, 0.5942, 0.8867], ["Sc", 0.2129, 0.9709, 0.4959], ["Sc", 0.2682, 0.0641, 0.7492], ["Al", 0.6601, 0.9151, 0.8794], ["Al", 0.5244, 0.5264, 0.555], ["O", 0.5458, 0.8579, 0.6507], ["Al", 0.4611, 0.8584, 0.9208], ["Sc", 0.6392, 0.7357, 0.6133], ["O", 0.0236, 0.298, 0.6544], ["Sc", 0.631, 0.2459, 0.6338], ["Sc", 0.8017, 0.1041, 0.7001], ["O", 0.7115, 0.8852, 0.5869], ["O", 0.6526, 0.6855, 0.6804], ["Sc", 0.7729, 0.0571, 0.8149], ["Sc", 0.3643, 0.4066, 0.6077], ["O", 0.5067, 0.6645, 0.745], ["O", 0.2305, 0.2259, 0.7019], ["O", 0.5495, 0.2455, 0.9457], ["O", 0.1228, 0.8379, 0.943], ["O", 0.6789, 0.1256, 0.5886], ["O", 0.4513, 0.2828, 0.6459], ["Sc", 0.2858, 0.7224, 0.5665], ["O", 0.9893, 0.8073, 0.7229], ["O", 0.4745, 0.0097, 0.6022], ["O", 0.8556, 0.2084, 0.5358], ["O", 0.8472, 0.4492, 0.9748], ["O", 0.2605, 0.806, 0.6214], ["Sc", 0.4029, 0.1069, 0.8348], ["O", 0.5898, 0.6763, 0.8184], ["O", 0.4061, 0.5141, 0.7988], ["O", 0.7093, 0.1063, 0.7564], ["O", 0.3236, 0.873, 0.8984], ["Sc", 0.5432, 0.0628, 0.7341], ["Al", 0.562, 0.5527, 0.7852], ["Sc", 0.0021, 0.6083, 0.7556], ["O", 0.6952, 0.7532, 0.5048], ["Al", 0.6123, 0.1279, 0.9139], ["O", 0.5753, 0.8864, 0.7361], ["O", 0.0412, 0.2973, 0.5634], ["O", 0.9324, 0.2221, 0.9449], ["Al", 0.2151, 0.2699, 0.87], ["O", 0.0052, 0.4775, 0.5152], ["O", 0.3239, 0.4514, 0.7248], ["O", 0.8125, 0.6832, 0.6216]]}, "structure_after_r2scan": {"lattice_angstrom": [[11.347, 0.0, 0.0], [0.0, 11.347, 0.0], [0.0, 0.0, 31.177]], "sites_fractional": [["Al", 0.8976, 0.0401, 0.4979], ["Ga", 0.2631, 0.2567, 0.4487], ["Al", 0.9615, 0.468, 0.4626], ["Ga", 0.2417, 0.7445, 0.4461], ["Al", 0.5309, 0.0267, 0.4662], ["Ga", 0.7475, 0.2481, 0.4423], ["Al", 0.4652, 0.485, 0.4581], ["Ga", 0.7726, 0.7875, 0.4431], ["As", 0.1172, 0.3793, 0.4136], ["As", 0.3887, 0.1202, 0.4108], ["As", 0.1206, 0.8899, 0.4121], ["As", 0.3736, 0.6201, 0.4078], ["As", 0.6138, 0.3868, 0.4103], ["As", 0.8878, 0.1155, 0.4133], ["As", 0.622, 0.8934, 0.4071], ["As", 0.8823, 0.6243, 0.4131], ["Al", 0.0002, 0.2471, 0.366], ["Ga", 0.2539, 0.9993, 0.3646], ["Al", 0.0052, 0.753, 0.3655], ["Ga", 0.2431, 0.4958, 0.3633], ["Al", 0.5014, 0.2516, 0.3638], ["Ga", 0.7582, 0.007, 0.3636], ["Al", 0.504, 0.7551, 0.3638], ["Ga", 0.7506, 0.5037, 0.3651], ["As", 0.1246, 0.125, 0.3185], ["As", 0.3754, 0.375, 0.3185], ["As", 0.1246, 0.625, 0.3185], ["As", 0.3754, 0.875, 0.3185], ["As", 0.6246, 0.125, 0.3185], ["As", 0.8754, 0.375, 0.3185], ["As", 0.6246, 0.625, 0.3185], ["As", 0.8754, 0.875, 0.3185], ["Al", 0.0, 0.0, 0.273], ["Ga", 0.25, 0.25, 0.273], ["Al", 0.0, 0.5, 0.273], ["Ga", 0.25, 0.75, 0.273], ["Al", 0.5, 0.0, 0.273], ["Ga", 0.75, 0.25, 0.273], ["Al", 0.5, 0.5, 0.273], ["Ga", 0.75, 0.75, 0.273], ["As", 0.1246, 0.375, 0.2275], ["As", 0.3754, 0.125, 0.2275], ["As", 0.1246, 0.875, 0.2275], ["As", 0.3754, 0.625, 0.2275], ["As", 0.6246, 0.375, 0.2275], ["As", 0.8754, 0.125, 0.2275], ["As", 0.6246, 0.875, 0.2275], ["As", 0.8754, 0.625, 0.2275], ["Al", 0.0, 0.25, 0.182], ["Ga", 0.25, 0.0, 0.182], ["Al", 0.0, 0.75, 0.182], ["Ga", 0.25, 0.5, 0.182], ["Al", 0.5, 0.25, 0.182], ["Ga", 0.75, 0.0, 0.182], ["Al", 0.5, 0.75, 0.182], ["Ga", 0.75, 0.5, 0.182], ["As", 0.1246, 0.125, 0.1365], ["As", 0.3754, 0.375, 0.1365], ["As", 0.1246, 0.625, 0.1365], ["As", 0.3754, 0.875, 0.1365], ["As", 0.6246, 0.125, 0.1365], ["As", 0.8754, 0.375, 0.1365], ["As", 0.6246, 0.625, 0.1365], ["As", 0.8754, 0.875, 0.1365], ["Al", 0.9947, 0.0032, 0.0905], ["Ga", 0.2463, 0.252, 0.0885], ["Al", 0.9984, 0.4975, 0.0871], ["Ga", 0.249, 0.7499, 0.0908], ["Al", 0.5006, 0.0009, 0.0894], ["Ga", 0.7535, 0.2453, 0.0904], ["Al", 0.4999, 0.4966, 0.0921], ["Ga", 0.7495, 0.754, 0.0909], ["As", 0.112, 0.3536, 0.036], ["As", 0.3828, 0.1337, 0.0419], ["As", 0.1097, 0.8624, 0.0444], ["As", 0.3703, 0.6141, 0.0479], ["As", 0.6196, 0.3715, 0.0442], ["As", 0.8883, 0.1391, 0.0437], ["As", 0.6185, 0.8728, 0.0419], ["As", 0.8889, 0.6474, 0.0459], ["Al", 0.0945, 0.2222, 0.9605], ["Ga", 0.2201, 0.0199, 0.0142], ["Al", 0.9829, 0.7876, 0.977], ["Ga", 0.2538, 0.4806, 0.0008], ["Al", 0.4683, 0.2895, 0.9919], ["Ga", 0.7694, 0.9979, 0.0065], ["Al", 0.5114, 0.7123, 0.0014], ["Ga", 0.737, 0.5318, 0.0129], ["O", 0.7961, 0.2582, 0.8172], ["O", 0.8012, 0.2938, 0.7335], ["Al", 0.8908, 0.3383, 0.5258], ["O", 0.5322, 0.976, 0.9207], ["O", 0.6049, 0.4203, 0.8233], ["Sc", 0.7712, 0.2871, 0.9569], ["Sc", 0.8677, 0.9153, 0.6138], ["Al", 0.5746, 0.9772, 0.6338], ["O", 0.4606, 0.521, 0.8853], ["O", 0.732, 0.0951, 0.9539], ["Sc", 0.9366, 0.3267, 0.7824], ["Sc", 0.3493, 0.3356, 0.7784], ["Al", 0.1774, 0.7323, 0.8325], ["Al", 0.9422, 0.6705, 0.601], ["Al", 0.7553, 0.5077, 0.6046], ["O", 0.0844, 0.6215, 0.5799], ["O", 0.3744, 0.995, 0.7785], ["Sc", 0.4602, 0.8151, 0.7906], ["O", 0.1385, 0.2725, 0.9087], ["O", 0.2255, 0.7701, 0.5037], ["Al", 0.9983, 0.938, 0.7221], ["O", 0.9721, 0.7694, 0.644], ["Sc", 0.5381, 0.3478, 0.884], ["O", 0.3648, 0.3878, 0.9751], ["Sc", 0.2315, 0.71, 0.9331], ["O", 0.2536, 0.1918, 0.7942], ["Sc", 0.861, 0.2124, 0.5972], ["Al", 0.6703, 0.5406, 0.6984], ["O", 0.8192, 0.9311, 0.6786], ["O", 0.1566, 0.5619, 0.9596], ["Al", 0.3304, 0.5094, 0.8541], ["O", 0.9824, 0.0836, 0.89], ["O", 0.231, 0.6248, 0.87], ["O", 0.2437, 0.1589, 0.4975], ["Sc", 0.2934, 0.6224, 0.7448], ["O", 0.9179, 0.514, 0.6196], ["Sc", 0.0553, 0.4397, 0.5891], ["Sc", 0.869, 0.3807, 0.6828], ["Sc", 0.7533, 0.6984, 0.9301], ["O", 0.0454, 0.7073, 0.8015], ["O", 0.9226, 0.6667, 0.945], ["Sc", 0.8481, 0.9965, 0.9152], ["O", 0.4883, 0.3691, 0.5611], ["Sc", 0.1525, 0.9753, 0.9011], ["O", 0.4919, 0.7937, 0.5609], ["O", 0.765, 0.8444, 0.8955], ["Sc", 0.1505, 0.149, 0.5609], ["Sc", 0.7874, 0.4387, 0.8536], ["Al", 0.3128, 0.1756, 0.6638], ["O", 0.0028, 0.4169, 0.7296], ["Sc", 0.324, 0.9252, 0.6441], ["O", 0.6202, 0.5707, 0.5812], ["Al", 0.6831, 0.115, 0.5317], ["O", 0.8873, 0.4854, 0.7999], ["Sc", 0.0621, 0.1278, 0.6628], ["O", 0.7066, 0.05, 0.8745], ["O", 0.0431, 0.0343, 0.519], ["O", 0.0923, 0.9536, 0.7686], ["O", 0.3602, 0.5636, 0.5765], ["O", 0.2793, 0.9756, 0.5478], ["O", 0.4007, 0.7589, 0.9651], ["O", 0.4887, 0.2325, 0.7626], ["Al", 0.4348, 0.9506, 0.5493], ["O", 0.1262, 0.6147, 0.7142], ["O", 0.6015, 0.0887, 0.673], ["O", 0.8779, 0.8818, 0.4763], ["O", 0.1207, 0.9415, 0.6847], ["O", 0.4725, 0.8896, 0.4897], ["O", 0.3823, 0.3622, 0.4767], ["O", 0.6395, 0.642, 0.98], ["Sc", 0.6546, 0.3033, 0.7731], ["Al", 0.4859, 0.7631, 0.7013], ["O", 0.2157, 0.1087, 0.625], ["Sc", 0.1497, 0.4015, 0.6942], ["Sc", 0.9803, 0.4978, 0.9432], ["O", 0.9362, 0.4137, 0.889], ["O", 0.3601, 0.0525, 0.6945], ["Al", 0.5366, 0.7527, 0.5083], ["O", 0.8774, 0.9422, 0.8087], ["Al", 0.0113, 0.8681, 0.8069], ["O", 0.872, 0.8988, 0.9722], ["O", 0.5533, 0.7637, 0.8981], ["O", 0.0469, 0.2633, 0.8324], ["O", 0.3196, 0.7637, 0.6971], ["O", 0.1909, 0.4393, 0.633], ["O", 0.2677, 0.2848, 0.5664], ["Sc", 0.8248, 0.7497, 0.6846], ["O", 0.9557, 0.0672, 0.6128], ["O", 0.5077, 0.0831, 0.5245], ["O", 0.5136, 0.18, 0.8682], ["O", 0.693, 0.4412, 0.6539], ["O", 0.1546, 0.0804, 0.9651], ["O", 0.779, 0.2293, 0.6549], ["O", 0.5302, 0.9297, 0.8344], ["Al", 0.8068, 0.8355, 0.5245], ["O", 0.7968, 0.381, 0.5706], ["O", 0.8987, 0.7876, 0.5645], ["O", 0.5009, 0.5907, 0.5005], ["O", 0.708, 0.3244, 0.899], ["Al", 0.9905, 0.2571, 0.8875], ["O", 0.3017, 0.3571, 0.8482], ["O", 0.7757, 0.9843, 0.5357], ["O", 0.821, 0.5786, 0.7108], ["O", 0.6072, 0.4679, 0.7423], ["O", 0.9554, 0.0896, 0.7155], ["Sc", 0.1393, 0.7595, 0.6745], ["O", 0.108, 0.864, 0.852], ["Sc", 0.3992, 0.2445, 0.5267], ["O", 0.6552, 0.1317, 0.4737], ["O", 0.253, 0.0946, 0.869], ["O", 0.8469, 0.3619, 0.4703], ["Al", 0.5682, 0.6274, 0.871], ["O", 0.2924, 0.7429, 0.7953], ["O", 0.7114, 0.5811, 0.8852], ["Sc", 0.1881, 0.9624, 0.4965], ["Sc", 0.2295, 0.0599, 0.7505], ["Al", 0.6274, 0.9032, 0.878], ["Al", 0.4974, 0.5234, 0.5533], ["O", 0.4946, 0.8489, 0.6525], ["Al", 0.4406, 0.8519, 0.9228], ["Sc", 0.6086, 0.734, 0.6129], ["O", 0.9992, 0.2962, 0.6498], ["Sc", 0.6084, 0.2502, 0.635], ["Sc", 0.7797, 0.1052, 0.7034], ["O", 0.687, 0.8962, 0.6086], ["O", 0.6134, 0.6772, 0.6796], ["Sc", 0.7762, 0.0759, 0.8153], ["Sc", 0.3423, 0.3973, 0.6058], ["O", 0.4694, 0.6568, 0.7444], ["O", 0.1971, 0.2174, 0.7002], ["O", 0.5502, 0.241, 0.9479], ["O", 0.1039, 0.8244, 0.9434], ["O", 0.6709, 0.163, 0.5857], ["O", 0.4221, 0.2761, 0.6465], ["Sc", 0.2369, 0.6964, 0.5663], ["O", 0.9477, 0.7885, 0.7295], ["O", 0.4485, 0.0108, 0.6033], ["O", 0.8356, 0.1832, 0.5232], ["O", 0.8241, 0.4517, 0.9708], ["O", 0.2295, 0.7961, 0.6179], ["Sc", 0.4029, 0.0695, 0.8374], ["O", 0.5624, 0.6712, 0.8177], ["O", 0.3823, 0.5132, 0.7995], ["O", 0.6831, 0.0971, 0.7597], ["O", 0.3027, 0.8646, 0.9002], ["Sc", 0.5113, 0.0541, 0.7358], ["Al", 0.5325, 0.549, 0.7839], ["Sc", 0.9704, 0.6011, 0.7539], ["O", 0.6916, 0.7545, 0.5007], ["Al", 0.6005, 0.1181, 0.9151], ["O", 0.5376, 0.8771, 0.7367], ["O", 0.0128, 0.2733, 0.5622], ["O", 0.944, 0.2507, 0.9467], ["Al", 0.1972, 0.2373, 0.8516], ["O", 0.9912, 0.4632, 0.5177], ["O", 0.2854, 0.4379, 0.7311], ["O", 0.7793, 0.6715, 0.6211]]}, "definitions": "The barrier for holes is the channel's valence edge less the insulator's, and that for electrons is the insulator's conduction edge less the channel's. By our own rule, the glass's valence edge passes over one filled level for every 20 anions, which in oxides usually puts it 0.2 to 0.7 eV under the highest, and with nitrogen can put it further. Its conduction edge passes over up to as many empty levels that are spread over fewer than ten atoms.", "run_times": ["r²SCAN and HSE06 on the channel's crystal in our DFT code (8 atoms): 41 s on 16 vCPUs (AMD EPYC).", "melt, quench and vibrations of the glass with PET-MAD, 6 runs (115 atoms): 2,468 to 2,528 s each on 4 vCPUs (AMD EPYC).", "r²SCAN relaxation of the glass in our DFT code, 6 runs (115 atoms): 87 to 407 s each on 16 vCPUs (AMD EPYC, Intel Xeon).", "levels of the glass in our DFT code, once with HSE06 and twice with dielectric-dependent PBE0, 6 runs (115 atoms): 326 to 812 s each on 16 vCPUs (AMD EPYC, Intel Xeon).", "melt and quench of the insulator on the channel with PET-MAD, 10 runs (245 atoms): 1,006 to 1,972 s each on 16 vCPUs (AMD EPYC).", "r²SCAN relaxation of the stack in our DFT code, 10 runs (245 atoms): 187 to 433 s each on 16 vCPUs (Intel Xeon)."]}